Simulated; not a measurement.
{"material": "amorphous SiO₂/largely crystalline HfO₂ with an oxide layer of 50% Ba and 50% Th", "family": "dipole layers between amorphous silica and largely crystalline hafnia", "design": {"dopant": "Ba", "codopant": "Th", "share": 50}, "added_cations_1e14_per_cm2": {"Ba": 3.63, "Th": 3.63}, "method": "Learned potentials made this structure. NEP89 quenched the two films, and PET-MAD relaxed them, and then, with every mass set to 25 u, melted the middle of the stack at 5000 K, held it at 3200 K for 4.5 ps, cooled it to 1400 K in 9 ps and then to 100 K, and relaxed it. r²SCAN at 500 eV (PAW, Γ point, dipole correction) then relaxed it for up to 12 steps, towards 0.12 eV/Å. Atoms tagged 0 stayed where the potentials put them, and those tagged 2 moved as one body. The undoped stacks' and crystalline oxides' values were calculated beforehand in the DFT code, with the same PAW files. A threshold shift is the vacuum step of a blank, which is the same stack with a layer of HfO₂, less this stack's.", "check_against_measurements": "This method missed its check: for six elements, differences between mean shifts were 0.32 V off, where 0.25 was allowed and predicting no change gives 0.44. That supports a large change's direction, and not its size. The other quantities are unchecked. No measured shift was compared for Ba. No measured shift was compared for Th.", "limits": "There is no silicon channel, gate metal or fixed charge, and the layer was put at the interface by hand. The potentials have no explicit long-range electrostatics. PET-MAD's energies favour large dipoles more than r²SCAN's do, so it probably exaggerates differences between layers. The slab's free faces can set its gap. The melt's height is fixed by an assumed volume for each oxide, which the added thickness mostly repeats.", "note": "This is one small glass. Its step scatters from glass to glass by 0.6 to 1.2 V, depending on the layer, so only the mean of many is a prediction. A state's shares are as the DFT code divides it among the atoms, and another division would give other shares.", "zero_of_the_shifts": "The blank only adds HfO₂ to HfO₂, which should shift nothing, yet its vacuum step lies 0.26 ± 0.05 V from that of the stack with no layer, for an unknown cause. So the zero of these shifts is unsure by about that much, and those from the blank were mostly more negative than the measured ones.", "threshold_shift_of_all_cells_V": {"mean": -1.018, "standard_error": 0.074, "cells": 128, "mean_from_the_stack_with_no_layer": -0.753}, "r2SCAN": {"vacuum_step_hafnia_less_silica_eV": -1.279, "slab_gap_eV": 4.189, "highest_filled_state_shares": {"O": 0.88, "Si": 0.01, "Hf": 0.0, "Th": 0.09, "Ba": 0.02}, "lowest_empty_state_shares": {"O": 0.41, "Si": 0.0, "Hf": 0.59, "Th": 0.0, "Ba": 0.0}, "threshold_shift_V": -0.55, "largest_force_left_eV_per_angstrom": 0.31, "dopants": {"Ba": {"effective_coordination_number": 5.75, "oxygen_bond_angstrom": 2.751, "share_of_its_oxygens_on_Si": 0.61, "share_of_its_oxygens_on_Hf": 0.39}, "Th": {"effective_coordination_number": 4.79, "oxygen_bond_angstrom": 2.283, "share_of_its_oxygens_on_Si": 0.65, "share_of_its_oxygens_on_Hf": 0.2}}, "Si_O_Si_bridges": 38, "oxygens_on_one_Si": 20, "O_O_bonds": 0}, "structure_from_the_learned_potentials": {"cell_angstrom": [10.5, 10.5, 30.0], "elements": "O O Si O O Si O O O O Si Si O Si O O Si Si Si O Si O O O Si Si O O O O Si Si O O O O Si O O O O O Si O Si Si O Si O O O O Si O O O O O O O O Si O Si Si Si O O Si O O O O O Hf O O O O O O Hf Hf Hf Hf O Hf Hf O O O O O O O Hf O Hf O O O O O O Hf O Hf Hf O O Hf O Hf O O O O O Hf Hf Hf O O Hf O O O Hf O O O Hf Hf O O Hf O O O O Hf Hf O O Th Ba Ba O O O O Th Th O O O Th Ba O O O Ba O O", "tags": "10011100110111100111001010010100011010000001010000110001011001111111010121122121211112211111222221211221122211222122111111112222111221221211222211111111111111111111", "positions_angstrom": [[0.964, 6.339, 10.939], [4.109, 6.675, 7.511], [1.584, 4.051, 8.035], [10.304, 1.496, 14.26], [9.363, 5.056, 11.784], [2.226, 5.36, 10.724], [2.352, 7.379, 5.758], [8.678, 5.124, 7.652], [5.025, 0.541, 14.445], [8.715, 3.499, 9.734], [1.629, 8.667, 6.479], [10.211, 6.414, 12.005], [2.131, 8.645, 13.021], [3.239, 8.835, 11.865], [9.238, 7.682, 11.689], [1.655, 8.47, 8.105], [7.398, 9.168, 8.568], [3.139, 3.504, 12.938], [9.272, 9.164, 11.013], [7.242, 3.606, 11.971], [3.836, 0.393, 6.336], [2.869, 3.189, 7.567], [2.689, 4.919, 12.237], [0.127, 3.354, 7.87], [2.257, 1.931, 18.122], [7.943, 5.652, 6.288], [7.91, 9.407, 5.468], [7.721, 1.205, 13.486], [6.96, 10.434, 7.647], [4.607, 8.114, 12.327], [5.672, 6.67, 7.931], [6.789, 10.482, 6.027], [5.194, 10.15, 5.786], [2.6, 8.482, 10.43], [3.765, 10.365, 11.768], [5.534, 3.272, 6.693], [6.865, 10.098, 17.276], [0.074, 8.82, 5.991], [6.182, 8.06, 8.627], [6.534, 6.389, 6.6], [7.602, 4.289, 5.415], [2.514, 9.981, 6.084], [3.943, 3.288, 6.337], [4.943, 3.643, 10.475], [9.007, 8.393, 6.193], [8.743, 3.644, 11.344], [3.984, 0.674, 7.942], [2.973, 6.073, 6.505], [8.116, 2.613, 7.318], [3.692, 1.853, 5.582], [1.798, 0.333, 9.534], [1.792, 4.168, 9.675], [9.042, 3.619, 8.166], [3.614, 4.779, 5.683], [7.008, 1.477, 5.382], [6.848, 8.031, 13.875], [8.846, 6.849, 5.641], [3.129, 0.573, 18.685], [0.229, 6.453, 13.531], [8.65, 8.45, 7.792], [5.913, 5.393, 8.899], [1.513, 9.254, 9.502], [2.762, 2.316, 11.943], [9.276, 1.212, 13.044], [5.764, 3.02, 11.791], [5.092, 5.286, 10.283], [10.492, 9.117, 9.997], [3.608, 5.934, 10.101], [7.038, 2.917, 6.152], [7.89, 9.465, 10.119], [1.665, 5.462, 7.256], [4.845, 3.554, 13.09], [0.385, 5.899, 24.611], [6.765, 1.761, 20.31], [7.448, 3.856, 20.44], [8.025, 7.64, 22.603], [5.304, 0.645, 22.798], [9.332, 2.633, 20.97], [8.069, 2.389, 24.557], [3.507, 2.962, 18.178], [0.379, 2.399, 24.616], [1.647, 7.466, 14.65], [3.084, 8.74, 19.223], [1.539, 6.128, 17.97], [4.69, 7.227, 16.892], [0.378, 9.402, 24.618], [6.777, 4.14, 24.184], [3.765, 4.642, 19.645], [6.439, 9.271, 20.962], [0.6, 8.829, 15.416], [3.764, 9.751, 20.87], [1.275, 5.93, 15.961], [8.025, 4.138, 22.599], [8.069, 9.386, 24.563], [5.304, 4.145, 22.794], [1.527, 7.65, 24.189], [0.054, 0.647, 22.8], [2.256, 0.692, 20.683], [2.775, 7.656, 22.602], [3.791, 2.232, 20.825], [5.951, 6.025, 15.879], [8.025, 0.637, 22.604], [5.304, 7.648, 22.796], [5.638, 3.752, 19.332], [0.099, 7.696, 20.33], [0.052, 7.65, 22.802], [4.189, 2.396, 23.084], [6.775, 7.641, 24.187], [5.837, 0.829, 17.684], [3.639, 5.696, 17.964], [1.525, 0.65, 24.192], [8.074, 5.884, 24.558], [9.44, 2.394, 23.086], [0.472, 4.329, 17.77], [5.628, 2.393, 24.611], [2.82, 9.401, 24.562], [1.827, 4.763, 19.731], [2.739, 8.085, 17.347], [10.441, 3.945, 19.809], [5.953, 7.34, 20.69], [7.782, 0.0, 20.536], [9.416, 10.279, 12.184], [9.994, 5.821, 20.854], [5.044, 1.824, 19.236], [2.776, 4.148, 22.598], [2.825, 5.9, 24.553], [2.823, 2.403, 24.56], [9.442, 5.894, 23.085], [1.477, 1.725, 16.747], [2.018, 7.223, 19.842], [1.245, 9.648, 19.883], [9.438, 9.397, 23.089], [6.774, 0.64, 24.189], [7.849, 9.905, 18.606], [5.632, 5.894, 24.608], [4.192, 5.897, 23.08], [4.42, 5.979, 20.985], [0.054, 4.145, 22.8], [7.126, 5.858, 20.432], [10.362, 7.34, 18.39], [1.53, 4.148, 24.187], [4.188, 9.397, 23.087], [5.627, 9.393, 24.615], [2.775, 0.654, 22.605], [3.614, 1.409, 10.005], [10.242, 10.147, 17.292], [8.489, 6.87, 15.822], [3.736, 7.276, 15.018], [9.565, 2.412, 11.955], [5.708, 1.47, 11.418], [2.453, 3.374, 14.372], [0.406, 3.712, 15.532], [6.098, 10.095, 13.017], [8.918, 4.291, 15.384], [1.213, 2.081, 19.418], [6.083, 8.728, 16.854], [5.424, 6.442, 13.641], [2.333, 0.558, 14.236], [8.638, 4.051, 18.952], [5.862, 5.834, 11.539], [7.878, 0.112, 16.146], [6.811, 2.475, 15.559], [4.922, 7.805, 19.02], [9.393, 9.295, 20.958]]}, "structure_after_r2SCAN": {"cell_angstrom": [10.5, 10.5, 30.0], "elements": "O O Si O O Si O O O O Si Si O Si O O Si Si Si O Si O O O Si Si O O O O Si Si O O O O Si O O O O O Si O Si Si O Si O O O O Si O O O O O O O O Si O Si Si Si O O Si O O O O O Hf O O O O O O Hf Hf Hf Hf O Hf Hf O O O O O O O Hf O Hf O O O O O O Hf O Hf Hf O O Hf O Hf O O O O O Hf Hf Hf O O Hf O O O Hf O O O Hf Hf O O Hf O O O O Hf Hf O O Th Ba Ba O O O O Th Th O O O Th Ba O O O Ba O O", "tags": "10011100110111100111001010010100011010000001010000110001011001111111010121122121211112211111222221211221122211222122111111112222111221221211222211111111111111111111", "positions_angstrom": [[0.875, 6.242, 10.904], [4.109, 6.675, 7.511], [1.584, 4.051, 8.035], [10.006, 1.31, 14.253], [9.292, 4.927, 11.792], [2.182, 5.315, 10.713], [2.352, 7.379, 5.758], [8.678, 5.124, 7.652], [4.675, 0.579, 14.464], [8.685, 3.446, 9.716], [1.629, 8.667, 6.479], [10.104, 6.316, 11.949], [2.02, 8.484, 13.105], [3.112, 8.725, 11.937], [9.104, 7.553, 11.597], [1.655, 8.47, 8.105], [7.398, 9.168, 8.568], [3.02, 3.426, 12.919], [9.167, 9.064, 11.009], [7.143, 3.495, 11.912], [3.836, 0.393, 6.336], [2.869, 3.189, 7.567], [2.658, 4.875, 12.227], [0.127, 3.354, 7.87], [1.712, 1.536, 17.904], [7.943, 5.652, 6.288], [7.91, 9.407, 5.468], [7.479, 1.196, 13.446], [6.96, 10.434, 7.647], [4.487, 8.01, 12.39], [5.672, 6.67, 7.931], [6.789, 10.482, 6.027], [5.194, 10.15, 5.786], [2.488, 8.368, 10.487], [3.573, 10.266, 11.846], [5.534, 3.272, 6.693], [6.235, 9.755, 16.988], [0.074, 8.82, 5.991], [6.182, 8.06, 8.627], [6.534, 6.389, 6.6], [7.602, 4.289, 5.415], [2.514, 9.981, 6.084], [3.943, 3.288, 6.337], [4.888, 3.568, 10.449], [9.007, 8.393, 6.193], [8.649, 3.545, 11.318], [3.984, 0.674, 7.942], [2.973, 6.073, 6.505], [8.116, 2.613, 7.318], [3.692, 1.853, 5.582], [1.738, 0.248, 9.556], [1.769, 4.125, 9.671], [9.042, 3.619, 8.166], [3.614, 4.779, 5.683], [7.008, 1.477, 5.382], [6.676, 7.807, 13.986], [8.846, 6.849, 5.641], [2.518, 0.139, 18.446], [0.099, 6.368, 13.464], [8.65, 8.45, 7.792], [5.913, 5.393, 8.899], [1.445, 9.176, 9.536], [2.624, 2.27, 11.905], [9.016, 1.101, 12.997], [5.671, 2.898, 11.767], [5.056, 5.213, 10.252], [10.426, 9.058, 10.042], [3.571, 5.873, 10.083], [7.038, 2.917, 6.152], [7.841, 9.457, 10.106], [1.665, 5.462, 7.256], [4.739, 3.457, 13.067], [-0.268, 5.446, 24.364], [6.179, 1.323, 20.116], [6.866, 3.416, 20.176], [7.373, 7.187, 22.355], [4.652, 0.192, 22.55], [8.74, 2.196, 20.709], [7.417, 1.935, 24.31], [2.971, 2.534, 18.007], [-0.273, 1.946, 24.369], [1.402, 7.317, 14.719], [2.511, 8.355, 18.936], [1.041, 5.715, 17.822], [4.261, 6.692, 16.797], [-0.275, 8.948, 24.37], [6.125, 3.686, 23.937], [3.172, 4.13, 19.527], [5.895, 8.845, 20.604], [0.312, 8.73, 15.346], [3.165, 9.347, 20.617], [0.766, 5.67, 15.827], [7.373, 3.684, 22.352], [7.417, 8.932, 24.315], [4.652, 3.692, 22.547], [0.875, 7.197, 23.941], [-0.598, 0.194, 22.553], [1.614, 0.245, 20.443], [2.122, 7.203, 22.354], [3.162, 1.831, 20.614], [5.634, 5.568, 15.883], [7.372, 0.183, 22.357], [4.652, 7.195, 22.549], [5.068, 3.294, 19.13], [-0.454, 7.278, 20.111], [-0.6, 7.196, 22.554], [3.537, 1.942, 22.836], [6.123, 7.187, 23.94], [5.241, 0.474, 17.468], [3.12, 5.211, 17.843], [0.873, 0.196, 23.944], [7.422, 5.431, 24.31], [8.788, 1.941, 22.838], [-0.073, 3.958, 17.54], [4.976, 1.94, 24.364], [2.168, 8.948, 24.314], [1.236, 4.341, 19.558], [2.223, 7.585, 17.084], [9.856, 3.529, 19.548], [5.383, 6.896, 20.499], [7.242, -0.42, 20.228], [9.204, 10.138, 12.233], [9.389, 5.376, 20.611], [4.464, 1.365, 19.063], [2.123, 3.694, 22.351], [2.173, 5.447, 24.305], [2.17, 1.95, 24.313], [8.79, 5.44, 22.838], [1.005, 1.46, 16.49], [1.476, 6.835, 19.616], [0.641, 9.206, 19.676], [8.786, 8.943, 22.841], [6.122, 0.187, 23.941], [7.334, 9.652, 18.243], [4.979, 5.44, 24.361], [3.54, 5.443, 22.832], [3.846, 5.53, 20.768], [-0.598, 3.691, 22.553], [6.544, 5.423, 20.162], [9.791, 6.852, 18.21], [0.878, 3.694, 23.939], [3.536, 8.944, 22.84], [4.975, 8.94, 24.368], [2.123, 0.201, 22.358], [3.558, 1.281, 10.045], [9.545, 10.182, 16.74], [8.214, 6.472, 15.941], [3.46, 6.838, 14.922], [9.435, 2.278, 11.93], [5.559, 1.347, 11.451], [2.288, 3.286, 14.326], [0.052, 3.494, 15.276], [5.962, 9.956, 13.333], [8.529, 4.021, 15.15], [0.622, 1.659, 19.157], [5.461, 8.359, 16.714], [5.264, 6.254, 13.593], [2.105, 0.456, 14.116], [8.042, 3.577, 18.66], [5.831, 5.754, 11.506], [7.105, -0.27, 15.718], [6.277, 2.533, 15.566], [4.325, 7.375, 18.861], [8.786, 8.837, 20.72]]}, "run_times": ["melt and quench of 2 cells with the learned potential PET-MAD, 64 runs (164 atoms): 2,105 to 6,146 s each on 4 vCPUs (AMD EPYC, Intel Xeon).", "r²SCAN relaxation, 128 runs (164 atoms): 163 to 2,644 s each on 16 vCPUs (AMD EPYC, Intel Xeon).", "HSE06 single point, 4 runs (164 atoms): 470 to 730 s each on 16 vCPUs (AMD EPYC, Intel Xeon)."]}